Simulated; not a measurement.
{"formula": "InAs", "space_group": "F-43m", "property": "a dopant's or impurity's charge states, levels and formation energy", "of": {"defect": "Br on As's site"}, "series": ["Guests on As's site in InAs (F-43m)", "Br on As's site in different crystals"], "results": {"r²SCAN+rVV10": {"method": {"name": "r²SCAN+rVV10 supercell at one k-point, searched from several starting structures in PBEsol, corrected for its size, and set against HSE06's band edges, with the energies of the states that are stable or nearly so from a larger supercell of 128 atoms at four k-points", "program": "VASP 6.6.1 for the supercells and the alignment of the band edges, and our DFT code for the host's permittivities, gap in HSE06 and competing phases, with our own scripts for the search, the relaxations and the size correction", "known_error": "As it's run here, against 16 measured levels of s and p elements on a site (12 in Si or Ge), this method was 0.09 eV off on average, or 7% of the gap (34% at worst), where guessing mid-gap is 31% off. That passed our mark. It gave no value for 2 more. For impurities of all sorts it missed our pass mark in Ge, since it lacked over a fifth of the levels and it often mistook the change from one guest to another: 29 levels were 24% of the gap off on average, and mostly too high. The tests of the method as it's run here weren't blind: the calculation, and our rules for which values count, were refined after results on those cases had been seen, though nothing was fitted to them. Formation energies were checked only for 8 interstitial 3d metals in Si, and were 0.43 eV (16%) from measured ones on average, and mostly too low.", "formation_energies": "They are VASP's, all lowered by 0.04 eV, which is our DFT code's difference from it on single points at a charge of +2, each with its own elements. That is because VASP's PAW files here are lighter."}, "values": {"host_band_gap_in_HSE06_eV": 0.43, "stable_charges": [2, 1, 0], "transition_levels": [{"charges": "+2/+1", "rests_on": "a hydrogen-like model with r²SCAN's band mass", "above_valence_band_eV": 0.41, "below_conduction_band_eV": 0.01, "kind": "shallow donor"}, {"charges": "+1/0", "rests_on": "a hydrogen-like model with r²SCAN's band mass", "above_valence_band_eV": 0.42, "below_conduction_band_eV": 0.0, "kind": "shallow donor"}], "formation_energy_with_fermi_level_at_valence_band_top_eV": {"+2": -0.07, "+1": 0.34, "0": 0.77}, "formation_energy_with_fermi_level_in_mid_gap_eV": 0.35, "growth_for_these_energies": {"favours_the_defect": "most", "chemical_potentials_from_elements_at_0_K_eV": {"Br": -1.27, "As": -0.52}, "in_equilibrium_with": ["solid InBr from the Materials Project"]}}, "bader_charges": {"method": "Bader's partition of r²SCAN+rVV10's density in our DFT code, on VASP's structures and spins, in units of e. They are usually much smaller than formal charges.", "by_the_cell's_charge": {"+2": {"guest": -0.61, "atom_that_it_replaces": -0.84, "nearest_neighbours": [{"element": "In", "count": 4, "mean_charge": 0.89, "in_the_perfect_crystal": 0.84}]}}}, "second_code": {"method": "Our DFT code repeated the stable states in r²SCAN+rVV10 as single points on VASP's structures and spins, with its own PAW files and its own energies of the elements. It then searched each for a lower electronic state, with the spin free and the atoms held. The structures, the band edges, any change in a larger supercell and any hydrogen-like estimate are taken from the first calculation, so those aren't checked.", "formation_energy_from_the_elements_in_mid_gap": {"VASP_eV": -0.37, "dft_eV": -0.4, "difference_as_percent": -9.8}, "search_by_charge": {"+2": "It found no state more than 0.05 eV lower."}}}, "HSE06": {"method": {"name": "HSE06 supercell at one k-point, with the atoms relaxed from where r²SCAN+rVV10 left them after a search in PBEsol, and corrected for its size, with r²SCAN+rVV10's changes of energy in a larger supercell of 128 atoms at four k-points", "program": "Our DFT code, after the semilocal runs in VASP 6.6.1, with our own scripts for the search, the relaxations and the size correction", "known_error": "As it's run here, against 18 measured levels of s and p elements on a site (13 in Si or Ge), this method was 0.08 eV off on average, or 9% of the gap (36% at worst), and mostly too high, where guessing mid-gap is 32% off. That passed our mark. For impurities of all sorts it missed our pass mark in Ge, since it lacked over a fifth of the levels and it often mistook the change from one guest to another: 30 levels were 24% of the gap off on average, and mostly too high. The tests of the method as it's run here weren't blind: the calculation, and our rules for which values count, were refined after results on those cases had been seen, though nothing was fitted to them."}, "values": {"host_band_gap_eV": 0.43, "stable_charges": [2, 1, 0], "transition_levels": [{"charges": "+2/+1", "rests_on": "a hydrogen-like model with r²SCAN's band mass", "above_valence_band_eV": 0.42, "below_conduction_band_eV": 0.01, "kind": "shallow donor"}, {"charges": "+1/0", "rests_on": "a hydrogen-like model with r²SCAN's band mass", "above_valence_band_eV": 0.43, "below_conduction_band_eV": 0.0, "kind": "shallow donor"}]}}, "DD-RSH-CAM": {"method": {"name": "DD-RSH-CAM supercell at one k-point, with the atoms relaxed from where r²SCAN+rVV10 left them after a search in PBEsol, and corrected for its size, with r²SCAN+rVV10's changes of energy in a larger supercell of 128 atoms at four k-points", "program": "Our DFT code, after the semilocal runs in VASP 6.6.1, with our own scripts for the search, the relaxations and the size correction", "known_error": "As it's run here, against 16 measured levels of s and p elements on a site (13 in Si or Ge), this method was 0.10 eV off on average, or 10% of the gap (42% at worst), and mostly too high, where guessing mid-gap is 31% off. That passed our mark. It gave no value for 2 more. For impurities of all sorts it missed our pass mark in Ge, since it lacked over a fifth of the levels and it often mistook the change from one guest to another: 30 levels were 23% of the gap off on average, and mostly too high. The tests of the method as it's run here weren't blind: the calculation, and our rules for which values count, were refined after results on those cases had been seen, though nothing was fitted to them."}, "values": {"host_band_gap_eV": 0.53, "stable_charges": [2, 1, 0], "transition_levels": [{"charges": "+2/+1", "rests_on": "a hydrogen-like model with r²SCAN's band mass", "above_valence_band_eV": 0.52, "below_conduction_band_eV": 0.01, "kind": "shallow donor"}, {"charges": "+1/0", "rests_on": "a hydrogen-like model with r²SCAN's band mass", "above_valence_band_eV": 0.53, "below_conduction_band_eV": 0.0, "kind": "shallow donor"}]}}}, "agreement": "The functionals r²SCAN+rVV10, HSE06 and DD-RSH-CAM agree that this defect can turn positive (a donor level), and that it is stable at a charge of +2, +1 and 0. A level counts here however deep it is, and needn't dope the crystal. Of the levels that can be compared, (+2/+1) differs most: r²SCAN+rVV10, HSE06 and DD-RSH-CAM make it shallow by the same hydrogen-like model, and differ by 3% of the gap. These results aren't independent: the hybrids start from r²SCAN+rVV10's structures and spins, or from each other's, and try no other charge, and r²SCAN+rVV10 takes HSE06's band edges.", "formation_energy_from_the_elements_in_mid_gap": {"about": "The guest comes from its element at 0 K, and any atom that it replaces returns to its own, so no compound limits their chemical potentials. The Fermi level is in the middle of HSE06's gap, and each method has its own lowest charge there. The elements have r²SCAN's structures and magnetic orders in each method, but for weak moments and moves worth under 0.05 eV, and any change that r²SCAN found in a larger supercell is added in each. Unless it's noted otherwise, the r²SCAN and rev-vdW-DF2 values are VASP's, shifted by our DFT code's difference from it on single points in r²SCAN. The HSE06 value comes from the same code and supercells as its levels, with no dispersion forces. The rev-vdW-DF2 value comes from single points in VASP on r²SCAN's structures and spins, at each charge within 0.5 eV of the lowest in r²SCAN. HSE06's and rev-vdW-DF2's formation energies haven't been checked against measurements.", "r²SCAN+rVV10": {"program": "VASP, shifted towards our DFT code", "charge": 2, "energy_eV": -0.4}, "HSE06": {"program": "our DFT code", "charge": 2, "energy_eV": -0.44, "by_charge_with_fermi_level_at_valence_band_top_eV": {"+2": -0.87}}, "rev-vdW-DF2": {"program": "VASP, shifted towards our DFT code", "charge": 2, "energy_eV": -0.4}, "agreement": {"on_the_sign": "they agree", "spread_eV": 0.04, "spread_as_percent_of_the_mean_size": 10}}, "explaining_quantities": {"about": "These are for the first supercell, and the charges that came out stable, except those whose energy is only an estimate. Each functional relaxes from the last one's structure, and stops once it's predicted to gain under 8 meV more (16 in r²SCAN, after its first step), so distances may be a few hundredths of an Å off its own minimum, or still the last one's. One k-point can split bonds that should be equal, by as much as 6% for a soft centre in a narrow gap, and so a splitting of that size doesn't show a real distortion. A guest's move off its site may be false too. Orbitals are Kohn–Sham ones at the supercell's one k-point, which misses the band edges, and count from that functional's own valence-band top with no correction for the cell's charge, so they aren't transition levels. The nearest atoms needn't all be bonded.", "host_band_edges_on_r²SCAN+rVV10's_structure_with_the_mean_potentials_aligned": {"r²SCAN+rVV10": {"valence_band_top_eV": 0.0, "conduction_band_bottom_eV": 0.13}, "HSE06": {"valence_band_top_eV": -0.16, "conduction_band_bottom_eV": 0.26}}, "host_static_permittivity_in_HSE06_principal_values": [14.7, 14.7, 14.7], "r²SCAN+rVV10": {"moments_and_shares": "within VASP's atomic spheres", "nearest_atoms_of_the_replaced_atom_Å": {"In": [2.63, 2.63, 2.64, 2.64]}, "by_charge": {"+2": {"no_atom_moved_in_this_functional": true, "nearest_atoms_Å": {"In": [2.89, 2.92, 2.97, 3.01]}, "guest_off_its_site_Å": 0.05, "largest_move_of_a_host_atom_Å": 0.34, "the_cell's_moment_μB": 0, "highest_filled_orbital": {"eV": -0.22, "percent_on_the_guest": 1}, "lowest_empty_orbital": {"eV": 1.27, "percent_on_the_guest": 7}}}}, "HSE06": {"moments_and_shares": "Hirshfeld's and Voronoi's, in our DFT code", "nearest_atoms_of_the_replaced_atom_Å": {"In": [2.63, 2.63, 2.64, 2.64]}, "by_charge": {"+2": {"nearest_atoms_Å": {"In": [2.91, 2.94, 3.0, 3.03]}, "guest_off_its_site_Å": 0.05, "largest_move_of_a_host_atom_Å": 0.36, "the_cell's_moment_μB": 0, "highest_filled_orbital": {"eV": -0.29, "percent_on_the_guest": 0}, "lowest_empty_orbital": {"eV": 1.69, "percent_on_the_guest": 8}}}}, "DD-RSH-CAM": {"moments_and_shares": "Hirshfeld's and Voronoi's, in our DFT code", "nearest_atoms_of_the_replaced_atom_Å": {"In": [2.63, 2.63, 2.64, 2.64]}, "by_charge": {"+2": {"nearest_atoms_Å": {"In": [2.9, 2.93, 2.99, 3.01]}, "guest_off_its_site_Å": 0.05, "largest_move_of_a_host_atom_Å": 0.34, "the_cell's_moment_μB": 0, "highest_filled_orbital": {"eV": -0.28, "percent_on_the_guest": 0}, "lowest_empty_orbital": {"eV": 1.72, "percent_on_the_guest": 9}}}}}, "structure": {"host": {"relaxed_in": "r²SCAN+rVV10", "relaxed_by": "our DFT code", "cell": {"a": 6.082}, "sites": [["In", "4a", 0, 0, 0], ["As", "4c", 0.25, 0.25, 0.25]], "starting_structure": "a measured one from the Crystallography Open Database"}, "defect_in_r²SCAN+rVV10": {"supercell_vectors_Å": [[9.123, 0.0, -9.123], [0.0, 9.123, -9.123], [9.123, 9.123, 0.0]], "the_16_nearest_atoms_from_the_guest_by_charge_Å": {"+2": [["In", -1.69, -1.63, -1.68], ["In", 1.71, -1.63, 1.72], ["In", 1.7, 1.77, -1.68], ["In", -1.7, 1.79, 1.72], ["As", 0.04, -3.01, -3.04], ["As", -3.05, -3.01, 0.05], ["As", 3.06, -3.01, -0.03], ["As", -0.04, -3.01, 3.07], ["As", 3.05, 0.02, -3.04], ["As", -3.06, 0.1, -3.05], ["As", -3.05, 0.02, 3.07], ["As", 3.07, 0.11, 3.08], ["As", -0.05, 3.11, -3.05], ["As", -3.06, 3.11, -0.04], ["As", 3.07, 3.11, 0.07], ["As", 0.07, 3.11, 3.08]]}}}, "notes": {"on all the methods": ["Charges from +2 to −4 were calculated, in a supercell of 54 atoms whose images lie 12.9 Å apart. There, at one mean-value k-point, away from Γ, VASP relaxed 34 defect structures with PBEsol, and then, with r²SCAN+rVV10, the best at each charge that the defect held. A relaxation stops, often at its first step in the second functional, once it is predicted to gain under 4 meV more in the first or 8 meV in the second (16 after its first step), and that gain is counted. One that runs out of steps may have up to 50 meV left. The size correction (after Kumagai and Oba) uses a static permittivity of 14.7, from our DFT code's perturbation theory with HSE06. Of the structures in PBEsol, 4 began from random distortions, at a charge of +2. Where PBEsol left other forms near the best there, the lowest few were relaxed in r²SCAN+rVV10 too. Last, two in PBEsol began from the best structure of a nearby charge. That stage found no clearly lower state that is counted. Afterwards the best structure was relaxed again in r²SCAN+rVV10 with another net moment: 0 μB at −4. Such starting structures were picked by the spins that the search, a hybrid or a second code had found in a first pass, by close d orbitals, or by the next charge's new spin. That gave a lower state, in the first supercell by 0.16 eV at −4 (from 2 to 0 μB).", "At a charge of −4 at least one starting structure didn't settle, or moved atoms too far out for this cell, and is left out.", "With so narrow a gap in r²SCAN the bands are far from parabolic, so the band mass is rough, and so is a shallow level's depth.", "Only the nearest neighbours are listed, so longer bonds may be left out.", "Every value leaves out spin–orbit coupling, which in r²SCAN+rVV10 narrows the host's gap by 0.11 eV (80%).", "The host was relaxed with its symmetry kept. On a coarser k-mesh that both codes took, VASP's gap with the supercell's PAW files differs from our DFT code's in HSE06 by −0.006 eV (−1.5%), and in DD-RSH-CAM by −0.042 eV (−7.8%). The conduction-band bottom is set by our DFT code's gap, so depths below it from VASP's cells would change by as much against VASP's own.", "DD-RSH-CAM's share of exact exchange comes from the electronic permittivity in HSE06, since r²SCAN nearly closes the gap, and wasn't made self-consistent. Fitted to the screening in the random-phase approximation on r²SCAN's bands, its inverse range is 1.17 Å⁻¹.", "Spin–orbit coupling closes the host's gap in r²SCAN, or nearly does, and may invert its bands, so that gap's change may understate how far the edges move.", "The search can still miss a lower structure. In 91 settled defects of a random sample, twelve further random starting structures at each charge that they held lowered the least energy at some Fermi level by over 0.1 eV in 11, in r²SCAN's first supercell. The median of those falls was 0.4 eV (17% of the gap), and the largest 1.9 eV. Counting unstable charges too, 27 of 424 states fell by over 0.1 eV. This record's values include no such further random structures.", "To scale any error here, 0.1 eV is 23% of this crystal's gap in HSE06. The tests and other runs of ours that the methods' notes cite mostly used earlier builds of the programs."], "on r²SCAN+rVV10": ["Aligned by the mean electrostatic potential, HSE06's valence-band top lies 0.16 eV below r²SCAN+rVV10's, and its conduction-band bottom 0.14 eV above r²SCAN+rVV10's, whose gap is 0.13 eV with the supercell's settings. Unless it is said below, a deep level stays put while those edges move, so its depth changes by that edge's shift.", "With r²SCAN+rVV10, VASP also relaxed the states that are stable or nearly so in a larger supercell, of 128 atoms whose images lie 17.2 Å apart, and corrected them likewise. That changed their energies by −0.01 eV at +2. In that cell they and the perfect crystal were last relaxed with four k-points in place of one, which by itself changed their energies by up to 0.01 eV. The results include those changes, while the structures are the first cell's. Any other charge takes the change of the nearest one that was repeated. Counting from the valence-band top, the first cell alone gave (+2/+1) shallow, about 0.012 eV from the conduction-band bottom by a hydrogen-like model; (+1/0) shallow, under 0.01 eV from the conduction-band bottom by a hydrogen-like model.", "The level (+2/+1) is shallow: no deeper state of its electron was found by a search that began in PBEsol, and a hydrogen-like model with a calculated band mass of 0.046 free-electron masses binds it by roughly 0.012 eV. The level (+1/0) is shallow: no deeper state of its electron was found by a search that began in PBEsol, and a hydrogen-like model with a calculated band mass of 0.046 free-electron masses binds it by under 0.01 eV.", "At a charge of +2, it has 4 In at 2.89 to 3.01 Å, where As had 4 In at 2.63 Å.", "With the Fermi level at the valence-band top, the formation energy is 3.65 eV at a charge of −1, 4.65 eV at −2, 6.77 eV at −3 and 8.99 eV at −4. By these runs those charges are never stable, and in a larger cell the defect may not keep them.", "Br₂ is taken as no richer than at 1000 K and 1 bar, and all else is at 0 K. With the Fermi level less than 0.04 eV above the valence-band top its energy is below zero, so it would form until it had pushed the Fermi level back.", "The chemical potentials rest on energies at 0 K in r²SCAN+rVV10, by our DFT code, of the elements, the host and any competing phases, each relaxed within its symmetry and searched for lower magnetic states in small cells. Those phases were picked from lists of known and predicted crystals by earlier calculations and learned potentials' estimates, so one may have been missed. Unmeasured cells that seem to be only the host with a little of the guest weren't counted.", "The formation energy depends only on the difference between the two chemical potentials, and other pairs may give the same."], "on HSE06": ["Our DFT code then relaxed the perfect cell and eight of the defect's structures in HSE06, on the same lattice but without dispersion forces. The perfect cell's atoms hardly moved. The valence-band top is the perfect cell's highest level, moved by HSE06's step from its k-point to the true top, and the gap of 0.4 eV is HSE06's by our DFT code.", "At each structure's end our DFT code searched for a lower electronic state, with the net spin free. The atoms were held in that search, so it can miss a state that is lower only once they have moved. At a charge of −4 it found a state 0.07 eV lower, with a net moment of 0.0 μB, which isn't counted, since a carrier is in a band or a wide orbital there, which gains too much by exchange with itself in so small a cell.", "With r²SCAN+rVV10, VASP also relaxed the states that are stable or nearly so in a larger supercell, of 128 atoms whose images lie 17.2 Å apart, and corrected them likewise. That changed their energies by −0.01 eV at +2. In that cell they and the perfect crystal were last relaxed with four k-points in place of one, which by itself changed their energies by up to 0.01 eV. HSE06 wasn't run in that cell, and its energies at those charges are given the same changes. Any other charge takes the change of the nearest one that was repeated.", "As the Fermi level rises through the gap, the defect's charge goes from +2 to +1, then 0. (+2/+1) is shallow: no deeper state of its electron was found, and a hydrogen-like model with a calculated band mass of 0.046 free-electron masses binds it by roughly 0.012 eV. (+1/0) is shallow: no deeper state of its electron was found, and a hydrogen-like model with a calculated band mass of 0.046 free-electron masses binds it by under 0.01 eV. No negative state was found to be stable in the gap.", "Counting from the valence-band top, the study from r²SCAN+rVV10's energies, in the same gap, has (+2/+1) shallow, about 0.012 eV from the conduction-band bottom by a hydrogen-like model; (+1/0) shallow, under 0.01 eV from the conduction-band bottom by a hydrogen-like model.", "At a charge of +2, it has 4 In at 2.91 to 3.03 Å, where As had 4 In at 2.63 Å.", "The defect's own relaxation in HSE06 gained 0.01 eV at +2, 0.01 eV at +1, 0.01 eV at 0, 0.01 eV at −1, 0.01 eV at −2, 0.02 eV at −3 and 0.02 eV at −4.", "A shallow level's depth isn't the hybrid's own, since the model takes the mass and permittivity that the study in r²SCAN used."], "on DD-RSH-CAM": ["Our DFT code then relaxed the perfect cell and eight of the defect's structures in DD-RSH-CAM, on the same lattice but without dispersion forces. The perfect cell's atoms hardly moved. The valence-band top is the perfect cell's highest level, moved by DD-RSH-CAM's step from its k-point to the true top, and the gap of 0.5 eV is DD-RSH-CAM's by our DFT code. DD-RSH-CAM's share of exact exchange falls from 100% at short range to 8% at long range, which is the inverse of the crystal's electronic permittivity, and is half way between at 0.4 Å.", "At each structure's end our DFT code searched for a lower electronic state, with the net spin free. The atoms were held in that search, so it can miss a state that is lower only once they have moved. At a charge of −4 it found a state 0.08 eV lower, with a net moment of 0.0 μB, which isn't counted, since a carrier is in a band or a wide orbital there, which gains too much by exchange with itself in so small a cell.", "With r²SCAN+rVV10, VASP also relaxed the states that are stable or nearly so in a larger supercell, of 128 atoms whose images lie 17.2 Å apart, and corrected them likewise. That changed their energies by −0.01 eV at +2. In that cell they and the perfect crystal were last relaxed with four k-points in place of one, which by itself changed their energies by up to 0.01 eV. DD-RSH-CAM wasn't run in that cell, and its energies at those charges are given the same changes. Any other charge takes the change of the nearest one that was repeated.", "As the Fermi level rises through the gap, the defect's charge goes from +2 to +1, then 0. (+2/+1) is shallow: no deeper state of its electron was found, and a hydrogen-like model with a calculated band mass of 0.046 free-electron masses binds it by roughly 0.012 eV. (+1/0) is shallow: no deeper state of its electron was found, and a hydrogen-like model with a calculated band mass of 0.046 free-electron masses binds it by under 0.01 eV. No negative state was found to be stable in the gap.", "Counting from the valence-band top, the study from r²SCAN+rVV10's energies, in HSE06's gap of 0.4 eV, has (+2/+1) shallow, about 0.012 eV from the conduction-band bottom by a hydrogen-like model; (+1/0) shallow, under 0.01 eV from the conduction-band bottom by a hydrogen-like model.", "At a charge of +2, it has 4 In at 2.90 to 3.01 Å, where As had 4 In at 2.63 Å.", "The defect's own relaxation in DD-RSH-CAM gained 0.00 eV at +2, 0.00 eV at +1, 0.01 eV at 0, 0.01 eV at −1, 0.01 eV at −2, 0.01 eV at −3 and 0.01 eV at −4.", "A shallow level's depth isn't the hybrid's own, since the model takes the mass and permittivity that the study in r²SCAN used."]}, "run_times": ["HSE06 single point, with a search for lower states, in our DFT code (54 atoms): 255 s on 8 vCPUs (AMD EPYC).", "HSE06 relaxation, with a search for lower states, in our DFT code, 2 runs (54 atoms): 146 to 2,863 s each on 8 vCPUs (AMD EPYC, Intel Xeon).", "HSE06 band edges of the host in our DFT code (2 atoms): 5 s on 16 vCPUs (AMD EPYC).", "HSE06 relaxation, with a search for lower states, in our DFT code, 7 runs (54 atoms): 12 to 32 s each on one H200.", "DD-RSH-CAM single point, with a search for lower states, in our DFT code (54 atoms): 230 s on 8 vCPUs (AMD EPYC).", "DD-RSH-CAM relaxation, with a search for lower states, in our DFT code, 2 runs (54 atoms): 110 to 2,754 s each on 8 vCPUs (AMD EPYC, Intel Xeon).", "DD-RSH-CAM band edges of the host in our DFT code (2 atoms): 8 s on 16 vCPUs (AMD EPYC).", "DD-RSH-CAM relaxation, with a search for lower states, in our DFT code, 7 runs (54 atoms): 17 to 51 s each on one H200.", "HSE06 single point of a reference in our DFT code, 2 runs (2 to 4 atoms): 9 to 28 s each on 8 vCPUs (AMD EPYC).", "r²SCAN+rVV10 single point, with a search for lower states, in our DFT code, 2 runs (54 atoms): 35 to 44 s each on 8 vCPUs (AMD EPYC).", "r²SCAN+rVV10 single point of a reference in our DFT code, 2 runs (2 to 4 atoms): 3 to 8 s each on 8 vCPUs (AMD EPYC, Intel Xeon)."]}